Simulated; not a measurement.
{"material": "amorphous SiO₂/largely crystalline HfO₂ with an oxide layer of 75% Gd and 25% Ba", "family": "dipole layers between amorphous silica and largely crystalline hafnia", "design": {"dopant": "Ba", "codopant": "Gd", "share": 75}, "added_cations_1e14_per_cm2": {"Ba": 1.81, "Gd": 5.44}, "method": "Learned potentials made this structure. NEP89 quenched the two films, and PET-MAD relaxed them, and then, with every mass set to 25 u, melted the middle of the stack at 5000 K, held it at 3200 K for 4.5 ps, cooled it to 1400 K in 9 ps and then to 100 K, and relaxed it. r²SCAN in VASP at 420 eV (PAW, Γ point, dipole correction) then relaxed it for up to 12 steps, towards 0.12 eV/Å. Atoms tagged 0 stayed where the potentials put them, and those tagged 2 moved as one body. A threshold shift is the vacuum step of a blank, which is the same stack with a layer of HfO₂, less this stack's. The learned potential is poor for open 4f shells, so it melted Y in place of Gd, and only the DFT relaxation tells the two apart. There Gd is trivalent, with its 4f electrons held in the core, so their levels are left out of the gap. Our DFT code has no PAW file of Eu, Gd or Yb with 4f in the core, so VASP calculated these cells. The undoped ones are our DFT code's.", "check_against_measurements": "This method missed its check: for six elements, differences between mean shifts were 0.32 V off, where 0.25 was allowed and predicting no change gives 0.44. That supports a large change's direction, and not its size. The other quantities are unchecked. No measured shift was compared for Ba. Measured with Gd alone, in other stacks: about −0.35 V from a cap of unknown dose, though +0.11 V without the gate's silicon overlayer (Caraveo-Frescas et al., Applied Physics Letters, 2012).", "limits": "There is no silicon channel, gate metal or fixed charge, and the layer was put at the interface by hand. The potentials have no explicit long-range electrostatics. PET-MAD's energies favour large dipoles more than r²SCAN's do, so it probably exaggerates differences between layers. The slab's free faces can set its gap. The melt's height is fixed by an assumed volume for each oxide, which the added thickness mostly repeats.", "note": "This is one small glass. Its step scatters from glass to glass by 0.6 to 1.2 V, depending on the layer, so only the mean of many is a prediction. A state's shares are of its weight inside VASP's PAW spheres, and another division would give other shares.", "zero_of_the_shifts": "The blank only adds HfO₂ to HfO₂, which should shift nothing, yet its vacuum step lies 0.26 ± 0.05 V from that of the stack with no layer, for an unknown cause. So the zero of these shifts is unsure by about that much, and those from the blank were mostly more negative than the measured ones.", "threshold_shift_of_all_cells_V": {"mean": -0.857, "standard_error": 0.074, "cells": 128, "mean_from_the_stack_with_no_layer": -0.592}, "r2SCAN": {"vacuum_step_hafnia_less_silica_eV": -1.644, "slab_gap_eV": 3.784, "highest_filled_state_shares": {"O": 0.89, "Si": 0.0, "Hf": 0.02, "Gd": 0.09, "Ba": 0.0}, "lowest_empty_state_shares": {"O": 0.15, "Si": 0.0, "Hf": 0.85, "Gd": 0.0, "Ba": 0.0}, "threshold_shift_V": 0.255, "largest_force_left_eV_per_angstrom": 0.189, "dopants": {"Ba": {"effective_coordination_number": 5.85, "oxygen_bond_angstrom": 2.778, "share_of_its_oxygens_on_Si": 0.45, "share_of_its_oxygens_on_Hf": 0.55}, "Gd": {"effective_coordination_number": 4.99, "oxygen_bond_angstrom": 2.272, "share_of_its_oxygens_on_Si": 0.59, "share_of_its_oxygens_on_Hf": 0.36}}, "Si_O_Si_bridges": 43, "oxygens_on_one_Si": 10, "O_O_bonds": 0}, "structure_from_the_learned_potentials": {"cell_angstrom": [10.5, 10.5, 29.0], "elements": "O O O Si O O Si Si O O O O O O Si O O Si Si O O O Si O O Si Si Si Si O O O Si Si O O O O O O O O O Si O Si O O O O O O Si Si Si O Si O Si O Si O O Si O Si Si O O O O O O O Hf O O O Hf O O O Hf O O O O Hf Hf Hf O Hf Hf Hf O Hf Hf O Hf O Hf Hf O O O Hf Hf O O O O O Hf O O O Hf O O O Hf Hf O Hf O Hf Hf O O O O O O O O O Hf O O O O O O O O O O Gd O O Ba O O O Gd Gd O Ba Gd O Gd O Gd", "tags": "0010101110110011100001100000111101010111100011001100110001111111000011002121222112111212221121211121112122122111121222122221211111122211222212121111111111111111111", "positions_angstrom": [[1.993, 1.491, 8.673], [4.124, 2.274, 7.276], [4.527, 9.228, 14.583], [9.264, 4.665, 5.752], [8.847, 9.053, 9.951], [5.684, 2.677, 5.245], [4.923, 9.803, 9.343], [3.762, 3.621, 11.057], [8.218, 0.925, 10.119], [8.797, 4.752, 7.306], [5.776, 1.198, 16.497], [0.904, 5.734, 9.542], [2.145, 7.383, 7.736], [10.11, 0.345, 8.428], [5.909, 5.539, 10.068], [9.447, 7.984, 12.123], [3.652, 3.438, 9.469], [0.971, 0.713, 7.666], [4.201, 2.12, 5.67], [4.209, 0.537, 5.308], [8.827, 8.846, 5.761], [4.108, 2.287, 11.917], [8.677, 10.362, 9.009], [0.707, 1.694, 6.383], [6.186, 9.282, 5.741], [2.077, 8.446, 6.503], [9.853, 7.606, 6.071], [4.667, 9.713, 6.129], [5.426, 1.334, 11.535], [2.544, 7.39, 14.161], [7.071, 6.118, 11.007], [6.546, 4.724, 8.804], [0.854, 7.152, 8.701], [8.177, 2.364, 10.813], [7.365, 2.613, 7.375], [5.063, 4.611, 11.194], [4.688, 10.034, 7.717], [3.567, 8.985, 9.84], [2.545, 6.822, 11.141], [0.738, 8.242, 9.891], [5.922, 0.29, 12.638], [10.065, 7.369, 7.698], [2.804, 2.816, 5.097], [7.881, 3.848, 8.293], [4.989, 0.77, 10.067], [0.974, 10.35, 13.041], [1.689, 9.894, 7.108], [1.978, 3.761, 7.374], [0.44, 5.689, 12.305], [4.774, 6.657, 9.754], [3.549, 8.567, 5.828], [7.71, 10.076, 7.765], [3.484, 8.557, 13.577], [1.467, 5.604, 11.111], [2.926, 2.761, 8.243], [8.186, 3.61, 5.079], [1.425, 3.113, 5.989], [6.142, 8.979, 9.983], [9.397, 8.376, 13.732], [8.375, 4.286, 14.543], [3.834, 7.636, 10.686], [0.293, 10.135, 11.573], [6.612, 2.501, 11.282], [10.141, 8.829, 10.89], [9.304, 6.249, 5.335], [7.235, 2.443, 5.753], [7.643, 9.903, 6.154], [7.726, 0.898, 5.462], [8.623, 3.398, 9.638], [2.352, 4.254, 11.484], [0.268, 4.088, 5.418], [0.856, 7.983, 5.52], [8.38, 4.87, 23.869], [4.642, 3.158, 18.342], [1.836, 3.117, 23.493], [7.148, 4.631, 19.692], [8.378, 1.371, 23.865], [0.364, 10.118, 22.108], [9.75, 8.368, 22.394], [1.805, 1.21, 19.654], [9.383, 6.294, 18.025], [0.362, 3.12, 22.106], [5.472, 8.388, 18.121], [0.112, 9.39, 14.076], [1.22, 5.922, 16.676], [3.087, 10.125, 21.91], [1.857, 8.392, 19.343], [1.836, 10.118, 23.495], [1.836, 6.617, 23.489], [7.087, 6.618, 23.497], [4.28, 1.353, 20.209], [3.017, 3.157, 19.644], [4.502, 8.37, 22.391], [2.948, 10.027, 19.819], [3.13, 8.37, 23.861], [8.464, 10.234, 19.68], [8.42, 6.502, 19.724], [4.298, 8.39, 20.294], [7.083, 3.118, 23.494], [9.65, 3.166, 18.069], [8.52, 3.155, 19.791], [0.437, 4.896, 18.092], [0.688, 1.369, 23.921], [4.186, 6.672, 18.179], [3.131, 4.868, 23.859], [9.75, 1.368, 22.394], [0.482, 1.476, 18.136], [5.939, 8.372, 23.921], [5.612, 3.117, 22.103], [4.12, 10.033, 18.172], [8.359, 1.551, 14.974], [2.505, 9.826, 13.065], [5.485, 1.152, 18.463], [3.089, 6.62, 21.905], [1.419, 0.675, 16.694], [5.615, 6.62, 22.107], [4.498, 1.368, 22.394], [0.689, 4.871, 23.919], [9.572, 1.408, 20.298], [8.338, 10.119, 21.91], [7.086, 10.118, 23.493], [9.748, 4.869, 22.394], [8.381, 8.368, 23.867], [5.57, 5.104, 18.569], [0.69, 8.366, 23.92], [2.962, 6.754, 19.803], [9.678, 2.682, 14.034], [6.611, 6.978, 19.009], [6.693, 6.548, 13.649], [9.618, 7.162, 14.779], [1.777, 5.145, 19.598], [8.337, 6.618, 21.911], [0.365, 6.618, 22.099], [5.938, 4.868, 23.918], [9.682, 10.357, 18.158], [1.775, 3.19, 18.037], [4.501, 4.868, 22.389], [5.936, 1.368, 23.92], [3.084, 3.114, 21.906], [3.129, 1.37, 23.869], [4.234, 4.895, 20.247], [8.334, 3.122, 21.909], [7.243, 1.753, 19.162], [5.617, 10.119, 22.101], [5.644, 3.414, 14.235], [6.501, 5.016, 16.834], [8.983, 2.784, 12.128], [0.971, 5.818, 14.431], [4.436, 8.069, 12.193], [9.653, 4.871, 20.268], [2.846, 2.115, 15.045], [9.152, 8.372, 20.203], [6.61, 9.848, 18.974], [6.47, 8.378, 16.445], [6.812, 8.148, 11.911], [6.391, 10.259, 14.841], [7.92, 8.989, 13.869], [0.766, 8.596, 16.81], [7.517, 6.567, 15.559], [0.724, 3.685, 14.821], [6.843, 4.546, 12.873], [0.784, 1.353, 13.519], [6.925, 3.057, 15.805]]}, "structure_after_r2SCAN": {"cell_angstrom": [10.5, 10.5, 29.0], "elements": "O O O Si O O Si Si O O O O O O Si O O Si Si O O O Si O O Si Si Si Si O O O Si Si O O O O O O O O O Si O Si O O O O O O Si Si Si O Si O Si O Si O O Si O Si Si O O O O O O O Hf O O O Hf O O O Hf O O O O Hf Hf Hf O Hf Hf Hf O Hf Hf O Hf O Hf Hf O O O Hf Hf O O O O O Hf O O O Hf O O O Hf Hf O Hf O Hf Hf O O O O O O O O O Hf O O O O O O O O O O Gd O O Ba O O O Gd Gd O Ba Gd O Gd O Gd", "tags": "0010101110110011100001100000111101010111100011001100110001111111000011002121222112111212221121211121112122122111121222122221211111122211222212121111111111111111111", "positions_angstrom": [[1.993, 1.491, 8.673], [4.124, 2.274, 7.276], [4.618, 9.556, 14.483], [9.264, 4.665, 5.752], [8.912, 9.11, 10.023], [5.684, 2.677, 5.245], [4.938, 9.865, 9.318], [3.881, 3.709, 11.029], [8.26, 0.955, 10.122], [8.797, 4.752, 7.306], [6.21, 1.483, 16.303], [0.953, 5.772, 9.578], [2.145, 7.383, 7.736], [10.11, 0.345, 8.428], [5.964, 5.63, 10.014], [9.878, 8.165, 12.129], [3.648, 3.467, 9.466], [0.971, 0.713, 7.666], [4.201, 2.12, 5.67], [4.209, 0.537, 5.308], [8.827, 8.846, 5.761], [4.249, 2.38, 11.904], [8.674, 10.377, 9.009], [0.707, 1.694, 6.383], [6.186, 9.282, 5.741], [2.077, 8.446, 6.503], [9.853, 7.606, 6.071], [4.667, 9.713, 6.129], [5.543, 1.43, 11.423], [2.65, 7.77, 14.074], [7.17, 6.264, 10.855], [6.563, 4.739, 8.784], [0.854, 7.152, 8.701], [8.277, 2.414, 10.779], [7.365, 2.613, 7.375], [5.18, 4.693, 11.161], [4.688, 10.034, 7.717], [3.598, 9.06, 9.857], [2.566, 6.922, 11.203], [0.828, 8.337, 9.792], [6.088, 0.35, 12.466], [10.065, 7.369, 7.698], [2.804, 2.816, 5.097], [7.881, 3.848, 8.293], [5.024, 0.857, 9.992], [1.232, 10.716, 12.768], [1.689, 9.894, 7.108], [1.978, 3.761, 7.374], [0.458, 5.596, 12.29], [4.781, 6.716, 9.744], [3.549, 8.567, 5.828], [7.71, 10.076, 7.765], [3.635, 8.859, 13.43], [1.536, 5.648, 11.13], [2.926, 2.761, 8.243], [8.186, 3.61, 5.079], [1.425, 3.113, 5.989], [6.2, 9.059, 9.876], [9.714, 8.77, 13.651], [8.852, 4.655, 14.371], [3.872, 7.707, 10.691], [0.467, 10.404, 11.35], [6.701, 2.598, 11.172], [10.336, 9.017, 10.818], [9.304, 6.249, 5.335], [7.235, 2.443, 5.753], [7.643, 9.903, 6.154], [7.726, 0.898, 5.462], [8.712, 3.423, 9.585], [2.512, 4.371, 11.53], [0.268, 4.088, 5.418], [0.856, 7.983, 5.52], [8.887, 5.245, 23.569], [5.121, 3.51, 18.13], [2.343, 3.492, 23.193], [7.65, 5.013, 19.463], [8.885, 1.746, 23.565], [0.871, 10.494, 21.808], [10.258, 8.743, 22.094], [2.278, 1.542, 19.324], [9.788, 6.579, 17.74], [0.869, 3.495, 21.806], [5.916, 8.751, 17.966], [0.364, 9.879, 13.902], [1.696, 6.303, 16.564], [3.594, 10.5, 21.61], [2.347, 8.749, 19.085], [2.344, 10.493, 23.195], [2.344, 6.992, 23.189], [7.594, 6.993, 23.197], [4.755, 1.707, 19.959], [3.506, 3.524, 19.379], [5.01, 8.745, 22.092], [3.403, 10.399, 19.551], [3.638, 8.745, 23.561], [8.988, 10.592, 19.383], [8.902, 6.864, 19.442], [4.79, 8.748, 20.014], [7.59, 3.493, 23.194], [10.114, 3.539, 17.797], [9.0, 3.52, 19.504], [0.9, 5.236, 17.928], [1.195, 1.744, 23.621], [4.677, 7.026, 17.946], [3.638, 5.243, 23.56], [10.257, 1.743, 22.094], [0.971, 1.857, 17.785], [6.446, 8.747, 23.622], [6.12, 3.492, 21.804], [4.595, 10.392, 17.944], [9.133, 1.96, 14.985], [2.727, 10.09, 12.772], [5.961, 1.497, 18.246], [3.596, 6.995, 21.606], [1.956, 1.058, 16.393], [6.122, 6.995, 21.807], [5.005, 1.743, 22.094], [1.197, 5.246, 23.619], [10.034, 1.78, 20.019], [8.845, 10.494, 21.61], [7.593, 10.494, 23.194], [10.256, 5.244, 22.094], [8.888, 8.743, 23.567], [6.057, 5.468, 18.359], [1.197, 8.741, 23.62], [3.435, 7.11, 19.527], [10.181, 3.077, 13.83], [7.109, 7.336, 18.732], [6.979, 6.76, 13.509], [9.979, 7.615, 14.755], [2.286, 5.494, 19.396], [8.844, 6.994, 21.611], [0.872, 6.993, 21.8], [6.446, 5.243, 23.618], [10.203, 10.731, 17.879], [2.233, 3.573, 17.822], [5.009, 5.243, 22.09], [6.444, 1.743, 23.62], [3.591, 3.489, 21.607], [3.636, 1.745, 23.57], [4.727, 5.264, 19.99], [8.842, 3.497, 21.61], [7.76, 2.181, 18.72], [6.124, 10.494, 21.801], [6.167, 3.488, 14.15], [6.929, 5.288, 16.633], [9.072, 2.889, 12.077], [1.203, 6.119, 14.363], [4.561, 8.19, 12.148], [10.168, 5.234, 19.968], [3.357, 2.496, 14.726], [9.656, 8.74, 19.909], [7.107, 10.231, 18.755], [6.78, 8.728, 16.222], [7.027, 8.325, 11.775], [6.557, 10.462, 14.691], [8.198, 9.29, 13.695], [1.332, 8.997, 16.476], [7.887, 6.881, 15.411], [1.201, 3.967, 14.75], [7.232, 4.706, 12.741], [1.186, 1.757, 13.149], [7.537, 3.289, 15.752]]}, "run_times": ["melt and quench of 2 cells with the learned potential PET-MAD, 64 runs (163 atoms): 2,073 to 5,103 s each on 4 vCPUs (AMD EPYC, Intel Xeon).", "r²SCAN relaxation in VASP, 128 runs (163 atoms): 1,079 to 4,768 s each on 16 vCPUs (AMD EPYC, Intel Xeon).", "HSE06 single point in VASP, 4 runs (163 atoms): 1,829 to 2,457 s each on 16 vCPUs (AMD EPYC, Intel Xeon)."]}